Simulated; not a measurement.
{"formula": "Ca2MgZn7", "space_group": "P-4m2", "property": "orbital make-up of the electronic states", "method": {"name": "r²SCAN, with Löwdin's projections of the states", "program": "our DFT code", "known_error": "In our tests on 61 crystals, our DFT code and VASP agreed within 0.05 eV on a centre and 1 point on a share nine times in ten, but another choice of orbitals often changes a share by 10 to 60% of itself, and typically moves a centre by 0.1 eV, or by 0.3 for an early metal's d and 0.7 for a metal's p."}, "notes": ["Our DFT code projects the states on free atoms' orbitals, made orthogonal by Löwdin's method, and our own script averages over energy, so counts and shares are approximate.", "A shell's centre is the mean energy of the middle 80% of its filled states, over all its element's atoms, and its marks are the means around their 10% and 90% points. Its count includes its share of the bonds, so a formally empty shell has one too.", "In our tests against measurement (in arXiv:1505.05245 and arXiv:2007.11150), r²SCAN put the d states of Zn and Cd 1.6 to 3.2 eV too high.", "Energies are from the Fermi level, and states are counted down to −17 eV. A shell may have gaps between its marks, so its centre is a mean and needn't be a level. Weight in a distant band can pull a mark far out, and the centre too.", "Densities of states are of both spins, and are converged to about 5%, except beside narrow peaks and in dips. Those at the Fermi level are averaged over about 0.1 eV, so beside a steep edge they take in its tail.", "The empty d shell of Ca is projected on for the shares, and not for the counts.", "The d shell of Ca is wide enough to take in part of the neighbours' states, so its weight at the Fermi level can be too high."], "caution": "Some of these results are doubtful; see the notes after them.", "structure": {"cell": {"a": 4.16, "c": 11.177}, "sites": [["Ca", "2g", 0, 0.5, 0.2643], ["Mg", "1a", 0, 0, 0], ["Zn", "1b", 0.5, 0.5, 0], ["Zn", "1c", 0.5, 0.5, 0.5], ["Zn", "1d", 0, 0, 0.5], ["Zn", "2g", 0, 0.5, 0.6284], ["Zn", "2g", 0, 0.5, 0.8493]], "relaxed_in": "r²SCAN", "starting_structure": "a calculated one from the Alexandria database"}, "values": {"filled_shells": {"Zn 3d": {"electrons_per_atom": 10.0, "centre_eV": -7.45, "lower_mark_eV": -7.9, "upper_mark_eV": -7.0}}, "states_at_the_fermi_level_per_eV_per_atom": 0.45, "mean_states_per_eV_per_atom_in_ranges_from_the_fermi_level": {"−1.5 to 0 eV": 0.4, "−0.3 to 0 eV": 0.48, "0 to 0.3 eV": 0.46, "0 to 1.5 eV": 0.38}, "shares_at_the_fermi_level_percent": {"Ca 3d": 30, "Zn 3d": 1, "the rest": 69}, "states_at_the_fermi_level_per_eV_per_atom_of_its_element": {"Ca 3d": 0.68, "Zn 3d": 0.007}}, "ground_state": {"method": "r²SCAN", "program": "our DFT code", "energy_above_hull_meV_per_atom": 53, "magnetic_order": "none"}, "notes_on_the_results": {"notes": ["Within 1.5 eV of the Fermi level the density of states, per eV and atom and averaged over about 0.1 eV, is highest (0.49) at −0.25 eV. It stays above half of that from −2.12 to +1.38 eV, which reaches beyond those 1.5 eV. Within 1.5 eV of the Fermi level it is lowest (0.23) at +1.45 eV.", "The rest of the states lies in shells that aren't named, such as most elements' outer s, or in no orbital, as between the atoms. At the Fermi level it is so large that the named shells are a poor description. Most metals' empty p shells aren't projected on, so their neighbours' counts and shares take in part of that weight."]}, "run_times": {"this_property": ["Our DFT code, r²SCAN single point with density of states, 2 runs (10 atoms, 324 k-points, 1,536-point k-mesh for the density of states): 32 to 33 s each on 16 vCPUs (AMD EPYC).", "Of these, the runs added for the analysis of the shells (methods run: r²SCAN) used 8.5 vCPU-minutes.", "Of these, the runs added for the analysis of the Fermi level (methods run: r²SCAN) used 8.8 vCPU-minutes.", "A calculation may also rest on runs that weren't added for it."]}}